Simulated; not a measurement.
{"film": "amorphous InGaZnO₄ of low density (5.53 g/cm³)", "defect": "one H in an oxygen vacancy", "series": "Single H atoms in oxygen vacancies in amorphous InGaZnO₄ of low density (5.53 g/cm³), from site to site", "method": "Plane-wave PAW DFT in our DFT code, at the one k-point (¼, ¼, ¼) and at the film's own fixed lattice. r²SCAN found the structures, with the middle of a smooth cutoff at 330 eV in the searches and then at 540 eV. HSE06, DD-PBE0 and HISS are single points at those structures, at 510 eV. DD-PBE0 has 1/ε∞ = 0.292 of exact exchange, by the film's calculated ε∞, and HISS is a double range-separated hybrid. An even number of electrons was relaxed without spin, and then tested for a lower magnetic state in r²SCAN, but in the hybrids only at saddles with a narrow gap. \"HSE06, relaxed\" is no single point, but has each structure converged again in HSE06. At each charge DFT relaxed starting structures about the site, and for a full shell that stayed there a learned potential proposed more. The lowest form at the site was taken, which needn't be the lowest in the cell. Where hops were searched, it then settled, step by step, into any lower minimum that it reaches with its electrons kept, either over less than 0.2 eV or, if that minimum is no hop away, by a way no higher than its lowest hop. Values are for the settled form unless they say otherwise. Only forms with the H on metal were searched, and a hydroxyl beside trapped electrons may lie lower. Further electrons count as the defect's if a metal within 4.2 Å of the H has a good share of them, so their trap may be a new bond beside it. Some starts at −1 moved metals or an O by 1 to 3 Å to make room for one, and how fast such a form arises is unknown. The learned potential followed up only the first round of those starts, and only where that gave a new or lower form. A formation energy has the Fermi level at the conduction edge, counts O from ½O₂ and H from ½H₂ at rest, and has Kumagai and Oba's correction for a charge's images. A level (q/q′) is the Fermi level at which those charges tie. Levels are counted from the same method's conduction edge in the perfect cell, with its atoms at rest, so a negative one is in the gap and a positive one in the band. That edge is at Γ, from a 2×2×2 mesh. Electrons that spread over more than a quarter of the atoms are the band's, and give no value. Atoms' shares and charges, lengths and harmonic wavenumbers are r²SCAN's. A free energy adds the ideal gas and three modes for each atom that comes or goes, and no other change in the film's vibrations or edges. To see whether the glass itself had relaxed, each full shell's form was undone, with any missing O put back in the best of up to 25 holes. A form one hop away wasn't, and may include such a gain. It's the end of one of the lowest few hops, and others may end lower. In, Ga and Zn count as bonded to O within 2.65, 2.35 and 2.5 Å, and to H within 2.45, 2.2 and 2.25. A bond to O is broken or made if it passes that by 0.15 Å on both sides. Coordinates are in Å from the O, the vacant site, the H or the middle of two H.", "film's_making": "The film is modelled by 8 cubic, periodic and stoichiometric cells of 168 atoms, with no surface and no hydrogen of their own. A learned potential cooled each from a melt, at 10 K/ps from 1,900 to 700 K, in a swollen box that it then released, which left it less dense, with wider voids. r²SCAN relaxed the cells to zero pressure, though a cube keeps a shear stress of about 1 GPa, and aged them: it put a vacancy (neutral, and +2) or a proton at each O, or a hydride beside each metal atom, relaxed, undid that and relaxed again, and kept any form that was over 0.04 eV lower with no O–O or metal–metal bond. A wider search can still find lower ones. A sputtered or ALD film isn't made so, and its structure may differ.", "known_errors": "At 34 sites r²SCAN's search was repeated with twice the effort and another seed. Of their 60 forms, 49 kept their energy within 0.05 eV. Seven came out lower, by up to 0.4 eV (about 30% of r²SCAN's gap), and four higher, by up to 0.75. Forms in five compositions were relaxed again in cells eight times as large, in r²SCAN at the lower cutoff and with no new search. Some bare vacancies then gave their electrons to the band, and fell by 0.4 to 1.5 eV (30% of r²SCAN's gap or more), so the small cell can hold forms that a film wouldn't. They were all three neutral ones whose filled level lay within 0.3 eV of the conduction edge, three of 13 from there to 0.7, and seven of nine at +1 within 0.6, but none of 13 deeper forms. With electrons kept at the defect, 39 levels moved by 0.05 eV (root mean square; 4% of that gap), and 81 formation energies by 0.06, but 20 others, in which more than five atoms move over 0.5 Å, by 0.18 (15%). At the same structures, 16 r²SCAN levels differed in VASP by 0.04 eV, and 40 formation energies by 0.07 (root mean squares; 3 and 5% of the gap). From each method's conduction edge, 29 levels lay on average 0.57 eV higher in r²SCAN than in the RPA with G₀W₀'s edge, and 0.40 higher in HSE06 (19 and 14% of G₀W₀'s gap). DD-PBE0's and HISS's differed from the RPA's by 2 and 5% of it (root mean squares), though their gaps are 17% wider. Those tests were made before starts that rearrange the film were added at −1. With about twice the starts, that form's energy then stayed within 0.05 eV at 11 of 16 sites, fell at two, by up to 0.7 eV (about half of r²SCAN's gap), and rose at three, by up to 0.5. In cells eight times as large, 20 forms with two electrons trapped beside one H were relaxed again too. Five of the nine whose filled level lay over r²SCAN's conduction edge or within 0.3 eV of it gave them to the band, but none of 11 deeper ones. With their electrons kept, their levels moved by 0.05 eV (root mean square; 3% of r²SCAN's gap). ", "lab_check": "We found no measured thermodynamic level or formation energy of this defect in an amorphous film, so those and their trends with composition are unchecked. In crystalline ZnO, r²SCAN makes H on an O site a shallow donor, as is observed. Five of hydrogen's harmonic wavenumbers in crystalline ZnO and In₂O₃ were 5.3% from measured ones in r²SCAN (root mean square, with the stretches' anharmonicity taken out), which just misses our bar of 5%. This defect's two were 8% low and 5% high. HSE06's gap of amorphous InGaZnO₄ is 21% under measured ones, and DD-PBE0's and HISS's are 8 to 9% over.", "cell": {"atoms": "In24 Ga24 Zn24 O96", "side_Å": 13.11, "film's_density_g/cm³": 5.53}, "site": "cell 1, site 145 (In3Ga), an O that was chosen at random, apart from its cell's others", "that_O_in_the_perfect_film": {"its_metals_(and_how_many_O_each_has)": "Ga at 1.90 Å (5 O), In at 2.25 Å (6 O), In at 2.25 Å (6 O), In at 2.32 Å (5 O)", "Bader_charge_e": -1.33, "electron's_potential_energy_over_the_mean_at_O_eV": 0.36, "atoms_within_3.5_Å_xyz": "O 0.00 0.00 0.00; Ga -1.27 -0.17 -1.40; In 2.16 -0.60 -0.03; In 0.55 2.11 -0.55; In -0.61 -1.97 1.07; O -2.08 -1.54 -0.30; O 1.81 1.56 1.08; O 1.96 0.84 -1.79; O -0.84 1.72 -2.10; O 1.45 -2.25 1.15; O -0.29 -1.01 -2.77; In 0.75 0.86 2.74; O -0.69 -0.71 2.82"}, "cell's_gap_eV": {"r²SCAN": 1.36, "HSE06": 2.53, "DD-PBE0": 3.64, "HISS": 3.42, "HSE06, relaxed": 2.61}, "calculated_static_permittivity_in_the_correction": 11.0, "charges": [{"charge": "+1", "starting_structures": "25", "hydrogen_is": "H on metal", "hydrogen": [{"nearest_O_Å": 2.426, "its_metals": "Ga at 1.68 Å (4 O), In at 2.03 Å (5 O)", "Bader_charge_e": -0.49}], "from_the_chosen_site_Å": 0.67, "film's_change": {"furthest_move": "O by 0.29 Å"}, "atoms_within_3.5_Å_xyz": "H 0.00 0.00 0.00; Ga -0.86 -0.53 -1.34; In 0.97 1.69 -0.57; O -1.47 -1.92 -0.16; O 2.14 0.81 1.03; O -0.41 1.28 -2.15; O 2.37 0.27 -1.65; In -0.19 -2.67 1.23; In 2.77 -1.14 0.03; O 0.14 -1.50 -2.61; O -0.78 2.95 0.06; O -0.24 -1.26 2.82; In 1.20 0.32 2.85; O -2.54 -0.26 -2.06; In -1.82 2.23 1.82; Zn -3.09 -1.30 0.70; O -0.10 1.87 2.88; O 1.85 -2.67 1.14; O -2.99 0.45 1.71", "H's_wavenumbers_cm⁻¹": [1499, 1150, 490], "formation_energy_eV": {"r²SCAN": 2.91, "HSE06": 2.86, "DD-PBE0": 3.33, "HISS": 3.35, "HSE06, relaxed": 2.88}, "of_which_the_images'_correction_in_r²SCAN_eV": 0.13, "a_lower_form_one_hop_away": {"hop": "from H on metal to a hydroxyl", "barrier_in_r²SCAN_eV": 0.94, "formation_energy_eV": {"r²SCAN": 2.01, "HSE06": 1.84, "DD-PBE0": 2.32, "HISS": 2.38, "HSE06, relaxed": 1.86}}, "to_add_for_a_free_energy_eV": {"for its O, against 0.2 bar of O₂": {"100 °C": -0.38}, "for its H, against 0.05 bar of H₂": {"100 °C": 0.31}, "note": "Those two gases can't be in equilibrium together. In H₂, water sets a far lower potential for O, which wasn't calculated."}}, {"charge": "0", "starting_structures": "5, of which 3 gave electrons to the conduction band", "hydrogen_is": "H on metal", "hydrogen": [{"nearest_O_Å": 2.465, "its_metals": "Ga at 1.67 Å (4 O), In at 2.00 Å (5 O)", "Bader_charge_e": -0.48}], "trapped_electrons": {"of_the_highest_filled_level": "In with 3 O has 36% (and gains 0.58 e)"}, "from_the_chosen_site_Å": 0.9, "film's_change": {"furthest_move": "O by 1.70 Å", "move_over_0.5_Å": "1 O and 1 In", "bonds_broken": "2 In–O", "bonds_made": "1 Zn–O"}, "trapped_electrons'_Kohn–Sham_level_eV": {"r²SCAN": -1.06, "HSE06": -1.72, "DD-PBE0": -2.73, "HISS": -2.36, "HSE06, relaxed": -1.68}, "formation_energy_eV": {"r²SCAN": 4.32, "HSE06": 4.2, "DD-PBE0": 4.25, "HISS": 4.51, "HSE06, relaxed": 4.19}}, {"charge": "−1", "starting_structures": "82, of which 56 gave electrons to the conduction band, 3 trapped their charge elsewhere in the film and 5 went to another place or bonding", "hydrogen_is": "H on metal", "hydrogen": [{"nearest_O_Å": 2.448, "its_metals": "Ga at 1.69 Å (4 O), In at 1.99 Å (5 O)", "Bader_charge_e": -0.5}], "trapped_electrons": {"of_the_highest_filled_level": "In with 3 O has 19% (and gains 0.74 e), In with 3 O has 10% (and gains 0.41 e), Zn with 5 O has 5% (and gains -0.04 e)", "closest_of_those_metals": "In–In at 2.93 Å, against 3.28 in the perfect film"}, "from_the_chosen_site_Å": 1.03, "film's_change": {"furthest_move": "O by 1.87 Å", "move_over_0.5_Å": "1 O and 1 In", "bonds_broken": "4 In–O", "bonds_made": "1 Zn–O"}, "atoms_within_3.5_Å_xyz": "H 0.00 0.00 0.00; Ga -0.71 -0.69 -1.37; In 1.20 1.44 -0.66; O -1.26 -2.09 -0.21; O -0.23 1.07 -2.26; O 2.33 0.73 0.98; O -0.56 2.76 -0.02; In 0.32 -2.74 0.95; In -1.60 1.98 1.72; O 0.03 -1.43 2.73; In 1.43 0.16 2.75; O 0.34 -1.71 -2.58; O 2.48 0.26 -2.00; O -2.37 -0.47 -2.15; O -2.80 0.20 1.69; O 0.09 1.69 2.83; Zn -2.83 -1.62 0.73", "H's_wavenumbers_cm⁻¹": [1445, 1207, 554], "trapped_electrons'_Kohn–Sham_level_eV": {"r²SCAN": -0.91, "HSE06": -1.65, "DD-PBE0": -2.65, "HISS": -2.25, "HSE06, relaxed": -1.79}, "formation_energy_eV": {"r²SCAN": 3.76, "HSE06": 3.27, "DD-PBE0": 2.85, "HISS": 3.19, "HSE06, relaxed": 3.22}, "of_which_the_images'_correction_in_r²SCAN_eV": 0.07, "to_add_for_a_free_energy_eV": {"for its O, against 0.2 bar of O₂": {"100 °C": -0.38}, "for its H, against 0.05 bar of H₂": {"100 °C": 0.31}, "note": "Those two gases can't be in equilibrium together. In H₂, water sets a far lower potential for O, which wasn't calculated."}}], "level_(+1/−1)_from_the_conduction_edge_eV": {"r²SCAN": 0.42, "HSE06": 0.21, "DD-PBE0": -0.24, "HISS": -0.08, "HSE06, relaxed": 0.17}, "that_level_with_the_lower_forms_one_hop_away_eV": {"r²SCAN": 0.88, "HSE06": 0.72, "DD-PBE0": 0.27, "HISS": 0.41, "HSE06, relaxed": 0.68}, "stable_charge_at_the_conduction_edge,_before_any_hop": {"r²SCAN": "+1", "HSE06": "+1", "DD-PBE0": "−1", "HISS": "−1", "HSE06, relaxed": "+1"}, "those_methods_agree_on_it": false, "formation_energy_of_this_site's_vacancy_with_no_H,_before_any_settling_elsewhere,_by_charge_eV": {"+2": {"r²SCAN": 2.48, "HSE06": 2.61, "DD-PBE0": 3.59, "HISS": 3.6, "HSE06, relaxed": 2.65}, "0": {"r²SCAN": 2.42, "HSE06": 2.06, "DD-PBE0": 2.08, "HISS": 2.25, "HSE06, relaxed": 2.06}}, "energy_of_filling_it_from_H₂,_for_each_H,_with_electrons_at_the_conduction_edge_eV": {"from charge 0 to +1": {"r²SCAN": 0.5, "HSE06": 0.8, "DD-PBE0": 1.25, "HISS": 1.09, "HSE06, relaxed": 0.81}, "from charge +2 to +1": {"r²SCAN": 0.43, "HSE06": 0.24, "DD-PBE0": -0.26, "HISS": -0.25, "HSE06, relaxed": 0.22}}, "repeats": [{"method": "Exact exchange with RPA correlation in our DFT code, on r²SCAN's orbitals, with a screening cutoff of 200 eV and at the same k-point and structures. The program warns of so coarse a mesh, but in one InGaZnO₄ cell a 2×2×2 one moved a level and two barriers by under 0.01 eV (about 1% of a barrier). The gap and the edge are G₀W₀'s, on r²SCAN, with a 2×2×2 mesh and a screening cutoff of 100 eV, and the images' correction is r²SCAN's.", "cell's_gap_eV": 3.04, "level_(+1/−1)_from_the_conduction_edge_eV": -0.17}], "notes": ["In DD-PBE0 and HISS, the other charge is the stable one after that hop."], "note_on_the_runs": "A run of rough relaxations has up to four, with the time of all and the steps of the longest.", "run_times": ["rough r²SCAN relaxations of a search, in our DFT code, 14 runs (168 atoms): 42 to 401 s each on 8 vCPUs (AMD EPYC, Intel Xeon).", "relaxations with a learned potential, and not DFT, 2 runs (168 atoms): 5 to 9 s each on one shared H100.", "rough r²SCAN relaxations of a search, in our DFT code, 29 runs (168 atoms): 137 to 2,146 s each on 4 vCPUs (AMD EPYC, Intel Xeon).", "r²SCAN relaxation and single point, in our DFT code, 3 runs (168 atoms): 230 to 1,671 s each on 8 vCPUs (AMD EPYC, Intel Xeon).", "single points in HSE06, DD-PBE0, HISS, with the search for lower states, in our DFT code, 2 runs (168 atoms): 39 to 43 s each on one H200.", "HSE06 relaxation and single point, in our DFT code, 2 runs (168 atoms): 20 to 25 s each on one H200.", "r²SCAN force constants by finite differences, in our DFT code, 3 runs (168 atoms): 199 to 388 s each on 8 vCPUs (AMD EPYC, Intel Xeon).", "single points in HSE06, DD-PBE0, HISS, with the search for lower states, in our DFT code, 2 runs (168 atoms): 57 to 154 s each on one H100.", "HSE06 relaxation and single point, in our DFT code, 2 runs (168 atoms): 31 to 59 s each on one H100.", "the molecule O₂ in each method, in our DFT code (2 atoms): 229 s on 8 vCPUs (AMD EPYC).", "the molecule H₂ in each method, in our DFT code (2 atoms): 53 s on one H200.", "single point with r²SCAN, then GW, in our DFT code (168 atoms): 42 s on one H200.", "single point with r²SCAN, then the RPA, in our DFT code (168 atoms): 105 s on one H200.", "single point with r²SCAN, then the RPA, in our DFT code (168 atoms): 118 s on one H100.", "r²SCAN relaxation and single point, in our DFT code (168 atoms): 12 s on one H200.", "single points in r²SCAN, HSE06, DD-PBE0, HISS, with the search for lower states, in our DFT code (168 atoms): 120 s on one H200.", "single points in HSE06, with the search for lower states, in our DFT code (168 atoms): 39 s on one H200."]}